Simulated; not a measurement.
{"formula": "C", "space_group": "Fd-3m", "property": "a dopant's or impurity's charge states, levels and formation energy", "of": {"defect": "Cr on C's site"}, "series": ["Guests on C's site in C (Fd-3m)", "Cr on C's site in different crystals"], "results": {"r²SCAN": {"method": {"name": "r²SCAN supercell at one k-point, searched from several starting structures in PBEsol, corrected for its size, and set against HSE06's band edges", "program": "VASP 6.6.1 for the supercells and the alignment of the band edges, and our DFT code for the host's permittivities, gap in HSE06 and competing phases, with our own scripts for the search, the relaxations and the size correction", "known_error": "As it's run here, against 45 measured levels of 3d metals on a site (19 in Si or Ge), this method was 0.21 eV off on average, or 17% of the gap (101% at worst), and mostly too high, where guessing mid-gap is 24% off. Any that it didn't find in the gap (8) count as at its edge. That missed our pass mark, since it often mistook the change from one guest to another. As it's run here, 30 levels of 3d metals were 0.19 eV from measured ones on average, or 22% of their mean depth, and mostly too high. Any that it didn't find in the gap (1) count as at its edge. The tests of the method as it's run here weren't blind: the calculation, and our rules for which values count, were refined after results on those cases had been seen, though nothing was fitted to them. With earlier builds and no larger supercell, a blind test passed our mark on 28 levels of Ti to Cu, nearly all in tetrahedral semiconductors, whose depths were 0.18 eV from measured ones on average (21% of the mean depth), though both in gaps of over 3.5 eV were 0.8 eV too high. Formation energies were checked only for 8 interstitial 3d metals in Si, and were 0.43 eV (16%) from measured ones on average, and mostly too low.", "formation_energies": "They are VASP's, and aren't shifted to our DFT code's, since no repeat in that code gave one. Only one of the host's elements is set by our DFT code's formation energy of the host. VASP's PAW files here are lighter, and on 247 binary compounds such files' formation energies differed from our DFT code's by 2% on average, but by up to 0.6 eV an ion in oxides."}, "values": {"stable_charges": null, "transition_levels": null, "formation_energy_with_fermi_level_at_valence_band_top_eV": null, "formation_energy_with_fermi_level_in_mid_gap_eV": null}}, "HSE06": {"method": {"name": "HSE06 supercell at one k-point, with the atoms relaxed from where r²SCAN left them after a search in PBEsol, and corrected for its size", "program": "Our DFT code, after the semilocal runs in VASP 6.6.1, with our own scripts for the search, the relaxations and the size correction", "known_error": "As it's run here, against 45 measured levels of 3d metals on a site (19 in Si or Ge), this method was 0.18 eV off on average, or 16% of the gap (101% at worst), where guessing mid-gap is 24% off. Any that it didn't find in the gap (7) count as at its edge. That missed our pass mark, since it often mistook the change from one guest to another. As it's run here, 30 levels of 3d metals were 0.18 eV from measured ones on average, or 21% of their mean depth. Any that it didn't find in the gap (5) count as at its edge. The tests of the method as it's run here weren't blind: the calculation, and our rules for which values count, were refined after results on those cases had been seen, though nothing was fitted to them."}, "values": {"stable_charges": null, "transition_levels": null}}, "DD-RSH-CAM": {"method": {"name": "DD-RSH-CAM supercell at one k-point, with the atoms relaxed from where r²SCAN left them after a search in PBEsol, and corrected for its size", "program": "Our DFT code, after the semilocal runs in VASP 6.6.1, with our own scripts for the search, the relaxations and the size correction", "known_error": "As it's run here, against 42 measured levels of 3d metals on a site (19 in Si or Ge), this method was 0.23 eV off on average, or 19% of the gap (89% at worst), where guessing mid-gap is 24% off. Any that it didn't find in the gap (7) count as at its edge. That missed our pass mark, since it often mistook the change from one guest to another. It gave no value for 3 more. As it's run here, 27 levels of 3d metals were 0.44 eV from measured ones on average, or 51% of their mean depth. We count that as a miss. Any that it didn't find in the gap (7) count as at its edge. It gave no value for 3 more, which may be the harder ones. The tests of the method as it's run here weren't blind: the calculation, and our rules for which values count, were refined after results on those cases had been seen, though nothing was fitted to them."}, "values": {"stable_charges": null, "transition_levels": null}}}, "agreement": "No functional gave this defect settled charges or levels, so there are none to compare.", "explaining_quantities": {"about": "These are for the first supercell, and the charges that came out stable, except those whose energy is only an estimate. Each functional relaxes from the last one's structure, and stops once it's predicted to gain under 8 meV more (16 in r²SCAN, after its first step), so distances may be a few hundredths of an Å off its own minimum, or still the last one's. One k-point can split bonds that should be equal, by as much as 6% for a soft centre in a narrow gap, and so a splitting of that size doesn't show a real distortion. A guest's move off its site may be false too. Orbitals are Kohn–Sham ones at the supercell's one k-point, which misses the band edges, and count from that functional's own valence-band top with no correction for the cell's charge, so they aren't transition levels. The nearest atoms needn't all be bonded.", "host_band_edges_on_r²SCAN's_structure_with_the_mean_potentials_aligned": {"r²SCAN": {"valence_band_top_eV": 0.0, "conduction_band_bottom_eV": 4.33}, "HSE06": {"valence_band_top_eV": -0.6, "conduction_band_bottom_eV": 4.7}}, "r²SCAN": {"moments_and_shares": "within VASP's atomic spheres", "nearest_atoms_of_the_replaced_atom_Å": {"C": [1.54, 1.54, 1.54, 1.54]}, "by_charge": {"+1": {"is_settled": false, "nearest_atoms_Å": {"C": [1.75, 1.75, 1.78, 1.78]}, "guest_off_its_site_Å": 0.06, "largest_move_of_a_host_atom_Å": 0.25, "the_cell's_moment_μB": 1, "moment_on_the_guest_μB": 0.96, "highest_filled_orbital": {"eV": -0.43, "percent_on_the_guest": 3}, "lowest_empty_orbital": {"eV": -0.2, "percent_on_the_guest": 81}}, "0": {"is_settled": false, "nearest_atoms_Å": {"C": [1.76, 1.76, 1.78, 1.78]}, "guest_off_its_site_Å": 0.03, "largest_move_of_a_host_atom_Å": 0.24, "the_cell's_moment_μB": 2, "moment_on_the_guest_μB": 1.76, "highest_filled_orbital": {"eV": 0.2, "percent_on_the_guest": 84}, "lowest_empty_orbital": {"eV": 3.31, "percent_on_the_guest": 84}}, "-1": {"is_settled": false, "nearest_atoms_Å": {"C": [1.75, 1.75, 1.76, 1.76]}, "guest_off_its_site_Å": 0.02, "largest_move_of_a_host_atom_Å": 0.22, "the_cell's_moment_μB": 1, "moment_on_the_guest_μB": 0.87, "highest_filled_orbital": {"eV": 3.46, "percent_on_the_guest": 85}, "lowest_empty_orbital": {"eV": 4.17, "percent_on_the_guest": 81}}}}, "HSE06": {"moments_and_shares": "Hirshfeld's and Voronoi's, in our DFT code", "nearest_atoms_of_the_replaced_atom_Å": {"C": [1.54, 1.54, 1.54, 1.54]}, "by_charge": {"0": {"is_settled": false, "nearest_atoms_Å": {"C": [1.77, 1.77, 1.78, 1.78]}, "guest_off_its_site_Å": 0.03, "largest_move_of_a_host_atom_Å": 0.25, "the_cell's_moment_μB": 2, "moment_on_the_guest_μB": 1.83, "highest_filled_orbital": {"eV": -0.24, "percent_on_the_guest": 7}, "lowest_empty_orbital": {"eV": 4.67, "percent_on_the_guest": 60}}, "-1": {"is_settled": false, "nearest_atoms_Å": {"C": [1.77, 1.77, 1.78, 1.78]}, "guest_off_its_site_Å": 0.02, "largest_move_of_a_host_atom_Å": 0.24, "the_cell's_moment_μB": 1, "moment_on_the_guest_μB": 0.88, "highest_filled_orbital": {"eV": 3.04, "percent_on_the_guest": 71}, "lowest_empty_orbital": {"eV": 5.61, "percent_on_the_guest": 47}}}}, "DD-RSH-CAM": {"moments_and_shares": "Hirshfeld's and Voronoi's, in our DFT code", "nearest_atoms_of_the_replaced_atom_Å": {"C": [1.54, 1.54, 1.54, 1.54]}, "by_charge": {"0": {"is_settled": false, "nearest_atoms_Å": {"C": [1.77, 1.77, 1.79, 1.78]}, "guest_off_its_site_Å": 0.03, "largest_move_of_a_host_atom_Å": 0.25, "the_cell's_moment_μB": 2, "moment_on_the_guest_μB": 1.94, "highest_filled_orbital": {"eV": -0.24, "percent_on_the_guest": 7}, "lowest_empty_orbital": {"eV": 5.12, "percent_on_the_guest": 33}}, "-1": {"is_settled": false, "nearest_atoms_Å": {"C": [1.77, 1.77, 1.78, 1.78]}, "guest_off_its_site_Å": 0.02, "largest_move_of_a_host_atom_Å": 0.24, "the_cell's_moment_μB": 1, "moment_on_the_guest_μB": 0.92, "highest_filled_orbital": {"eV": 2.67, "percent_on_the_guest": 71}, "lowest_empty_orbital": {"eV": 6.12, "percent_on_the_guest": 32}}}}}, "structure": {"host": {"relaxed_in": "r²SCAN", "relaxed_by": "our DFT code", "origin_choice": 2, "cell": {"a": 3.56}, "sites": [["C", "8a", 0.125, 0.125, 0.125]], "starting_structure": "a measured one from the Crystallography Open Database"}, "defect_in_r²SCAN": {"supercell_vectors_Å": [[7.119, -7.119, 0.0], [7.119, 0.0, 7.119], [0.0, -7.119, 7.119]], "the_16_nearest_atoms_from_the_guest_by_charge_Å": {"+1, not settled": [["C", -0.97, -1.04, -1.03], ["C", -0.97, 1.04, 1.03], ["C", 1.09, 0.99, -0.99], ["C", 1.09, -0.99, 0.99], ["C", -1.76, -0.01, -1.81], ["C", -1.76, 0.01, 1.81], ["C", -1.76, -1.82, -0.01], ["C", -1.76, 1.82, 0.01], ["C", 0.06, 1.79, -1.79], ["C", 0.06, -1.79, 1.79], ["C", 0.06, -1.81, -1.8], ["C", 0.06, 1.81, 1.8], ["C", 1.87, 0.0, -1.81], ["C", 1.87, 0.0, 1.81], ["C", 1.88, -1.81, 0.0], ["C", 1.87, 1.81, 0.0]], "0, not settled": [["C", -0.99, 1.03, 1.03], ["C", -0.99, -1.03, -1.03], ["C", 1.05, 1.01, -1.01], ["C", 1.05, -1.01, 1.01], ["C", -1.78, 1.81, 0.01], ["C", -1.78, -1.81, -0.01], ["C", -1.78, 0.01, 1.81], ["C", -1.78, -0.01, -1.81], ["C", 0.02, 1.81, 1.81], ["C", 0.02, -1.81, -1.81], ["C", 0.05, 1.81, -1.81], ["C", 0.05, -1.81, 1.81], ["C", 1.84, 1.8, -0.01], ["C", 1.84, -0.02, 1.81], ["C", 1.84, -1.81, 0.01], ["C", 1.84, 0.01, -1.81]], "-1, not settled": [["C", -1.0, 1.02, 1.02], ["C", -1.0, -1.02, -1.02], ["C", 1.04, 1.01, -1.01], ["C", 1.04, -1.01, 1.01], ["C", 0.01, -1.8, -1.8], ["C", 0.01, 1.8, 1.8], ["C", 0.04, 1.8, -1.8], ["C", 0.04, -1.8, 1.8], ["C", -1.79, -0.02, -1.81], ["C", -1.79, 0.02, 1.81], ["C", -1.79, -1.81, -0.02], ["C", -1.79, 1.81, 0.02], ["C", 1.83, 0.02, -1.8], ["C", 1.83, -0.02, 1.8], ["C", 1.83, -1.81, 0.02], ["C", 1.83, 1.81, -0.02]]}}}, "notes": {"on all the methods": ["Charges from +2 to −2 were calculated, in a supercell of 128 atoms whose images lie 10.1 Å apart. There, at one mean-value k-point, away from Γ, VASP relaxed 25 defect structures with PBEsol, and then, with r²SCAN, the best at each charge that the defect held. A relaxation stops, often at its first step in the second functional, once it is predicted to gain under 4 meV more in the first or 8 meV in the second (16 after its first step), and that gain is counted. One that runs out of steps may have up to 50 meV left. The size correction (after Kumagai and Oba) uses a static permittivity of 5.8.", "Only the nearest neighbours are listed, so longer bonds may be left out.", "Every value leaves out spin–orbit coupling, which in r²SCAN hardly changes the host's gap.", "The host was relaxed with its symmetry kept. On a coarser k-mesh that both codes took, VASP's gap with the supercell's PAW files differs from our DFT code's in HSE06 by −0.018 eV (−0.3%), and in DD-RSH-CAM by −0.009 eV (−0.2%).", "DD-RSH-CAM's share of exact exchange comes from the electronic permittivity in r²SCAN, and wasn't made self-consistent. Fitted to the screening in the random-phase approximation on r²SCAN's bands, its inverse range is 1.68 Å⁻¹.", "The search can miss a lower structure. In the quickest 59 settled defects of a random sample, twelve further random starting structures at each charge that they held lowered the least energy at some Fermi level by over 0.1 eV in 8, in r²SCAN's first supercell, and by up to 1.3 eV (26% of that gap). This record's search had no such random structures.", "To scale any error here, 0.1 eV is 1.9% of this crystal's gap in HSE06. The tests and other runs of ours that the methods' notes cite mostly used earlier builds of the programs."], "on r²SCAN": ["The band edges are HSE06's, by our DFT code, 5.3 eV apart, with the top placed by VASP. Aligned by the mean electrostatic potential, HSE06's valence-band top lies 0.60 eV below r²SCAN's, and its conduction-band bottom 0.38 eV above r²SCAN's, whose gap is 4.33 eV with the supercell's settings. Unless it is said below, a deep level stays put while those edges move, so its depth changes by that edge's shift.", "The defect's levels aren't settled, since at a charge of +2 a run didn't finish or didn't settle.", "The study goes on without counting those runs of the defect, so none of the numbers below is settled. As the Fermi level rises through the gap, the defect's charge goes from +1 to 0, then −1. (+1/0) lies 0.23 eV above the valence-band top and 5.07 eV below the conduction-band bottom. (0/−1) lies 4.30 eV above the valence-band top and 1.00 eV below the conduction-band bottom.", "At a charge of +1, with one unpaired electron and 78% of the atoms' spin on one Cr, it has 4 C at 1.77 Å, where C had 4 C at 1.54 Å. At a charge of 0, with two unpaired electrons and 81% of the atoms' spin on one Cr, it has 4 C at 1.77 Å, where C had 4 C at 1.54 Å. At a charge of −1, with one unpaired electron and 82% of the atoms' spin on one Cr, it has 4 C at 1.76 Å, where C had 4 C at 1.54 Å.", "Formation energy, not settled: 7.88 eV with the Fermi level in mid-gap (7.66 eV at the valence-band top and 6.88 eV at the conduction-band bottom), under the conditions of growth that favour the defect most, with chemical potentials, counted from the elements at 0 K, of −0.08 eV for Cr and 0.12 eV for C, in equilibrium with solid Cr₃C₂ from the Materials Project.", "At a charge of −1 the defect can capture a hole from the valence-band top, which frees 4.30 eV. Its luminescence isn't settled, since its levels aren't, so these numbers are only for information. The atoms then move, by 0.2 amu^½ Å in mass-weighted distance, and give 0.08 eV to phonons, so the emission peaks at 4.22 eV. They relax too little within the cell for the phonons' energy to be told from noise, but by a classical estimate the band is 0.15 eV wide at half its height at 300 K. As it came, that energy is 136 meV, for a Huang–Rhys factor of 0.6, which is only for information. The two states' parabolas cross 55.8 eV up, which is the classical barrier to capture without light. Any error in HSE06's gap passes into these energies.", "At a charge of +2 at least one starting structure didn't settle, or moved atoms too far out for this cell, and is left out. Where Cr has a partly filled d or f shell, its levels are less sure, since r²SCAN misplaces such a shell. At a charge of +2 a state with two unpaired electrons lay lowest in PBEsol, but had some of its charge in a band. So the one that was kept, with no unpaired electrons, may be an excited state, and that charge more stable than it seems. (+1/0) lies inside r²SCAN's own valence band, and is in the gap only if it really stays put while that edge moves to HSE06's.", "The chemical potentials rest on energies at 0 K in r²SCAN, by our DFT code, of the elements, the host and any competing phases, each relaxed within its symmetry and searched for lower magnetic states in small cells. Those phases were picked from lists of known and predicted crystals by earlier calculations and learned potentials' estimates, so one may have been missed. Unmeasured cells that seem to be only the host with a little of the guest weren't counted.", "Carbon's chemical potential is diamond's own, counted from graphite."], "on HSE06": ["The defect's levels aren't settled, since at a charge of +2 a run didn't finish or didn't settle. The study goes on without counting those runs of the defect, so none of the numbers below is settled.", "Our DFT code then relaxed the perfect cell and seven of the defect's structures in HSE06, on the same lattice. The perfect cell's atoms hardly moved. The valence-band top is the perfect cell's highest level, moved by HSE06's step from its k-point to the true top, and the gap of 5.3 eV is HSE06's by our DFT code.", "At each structure's end our DFT code searched for a lower electronic state, with the net spin free. The atoms were held in that search, so it can miss a state that is lower only once they have moved. For the states that count it found none more than 0.03 eV lower.", "As the Fermi level rises through the gap, the defect's charge goes from 0 to −1. (0/−1) lies 4.20 eV above the valence-band top and 1.10 eV below the conduction-band bottom.", "Counting from the valence-band top, the study from r²SCAN's energies, in the same gap, has (+1/0) at 0.23 eV; (0/−1) at 4.30 eV.", "At a charge of 0, with two unpaired electrons and 90% of the atoms' spin on one Cr, it has 4 C at 1.78 Å, where C had 4 C at 1.54 Å. At a charge of −1, with one unpaired electron and 87% of the atoms' spin on one Cr, it has 4 C at 1.77 Å, where C had 4 C at 1.54 Å.", "The defect's own relaxation in HSE06 gained 0.02 eV at +2, 0.01 eV at +1, 0.01 eV at 0, 0.03 eV at −1 and 0.04 eV at −2.", "At a charge of −1 the defect can capture a hole from the valence-band top, which frees 4.20 eV. Its luminescence isn't settled, since its levels aren't, so these numbers are only for information. The atoms then move, by 0.2 amu^½ Å in mass-weighted distance, and give 0.03 eV to phonons, so the emission peaks at 4.17 eV. They relax too little within the cell for the phonons' energy to be told from noise, but by a classical estimate the band is 0.09 eV wide at half its height at 300 K. As it came, that energy is 128 meV, for a Huang–Rhys factor of 0.2, which is only for information. The two states' parabolas cross 150.6 eV up, which is the classical barrier to capture without light. Any error in HSE06's gap passes into these energies.", "At a charge of +2 at least one starting structure didn't settle, or moved atoms too far out for this cell, and is left out. Where Cr has a partly filled d or f shell, its levels are less sure, since its starting structures and spins come from semilocal functionals, and a hybrid too can misplace such a shell."], "on DD-RSH-CAM": ["The defect's levels aren't settled, since at a charge of +2 a run didn't finish or didn't settle. The study goes on without counting those runs of the defect, so none of the numbers below is settled.", "Our DFT code then relaxed the perfect cell and seven of the defect's structures in DD-RSH-CAM, on the same lattice. The perfect cell's atoms hardly moved. The valence-band top is the perfect cell's highest level, moved by DD-RSH-CAM's step from its k-point to the true top, and the gap of 5.6 eV is DD-RSH-CAM's by our DFT code. DD-RSH-CAM's share of exact exchange falls from 100% at short range to 17% at long range, which is the inverse of the crystal's electronic permittivity, and is half way between at 0.3 Å.", "At each structure's end our DFT code searched for a lower electronic state, with the net spin free. The atoms were held in that search, so it can miss a state that is lower only once they have moved. For the states that count it found none more than 0.03 eV lower.", "As the Fermi level rises through the gap, the defect's charge goes from 0 to −1. (0/−1) lies 4.50 eV above the valence-band top and 1.06 eV below the conduction-band bottom.", "Counting from the valence-band top, the study from r²SCAN's energies, in HSE06's gap of 5.3 eV, has (+1/0) at 0.23 eV; (0/−1) at 4.30 eV. That puts (+1/0) 5.07 eV and (0/−1) 1.00 eV below HSE06's conduction-band bottom.", "At a charge of 0, with two unpaired electrons and 89% of the atoms' spin on one Cr, it has 4 C at 1.78 Å, where C had 4 C at 1.54 Å. At a charge of −1, with one unpaired electron and 90% of the atoms' spin on one Cr, it has 4 C at 1.78 Å, where C had 4 C at 1.54 Å.", "The defect's own relaxation in DD-RSH-CAM gained 0.02 eV at +2, 0.01 eV at +1, 0.01 eV at 0, 0.03 eV at −1 and 0.04 eV at −2.", "At a charge of −1 the defect can capture a hole from the valence-band top, which frees 4.50 eV. Its luminescence isn't settled, since its levels aren't, so these numbers are only for information. The atoms then move, by 0.2 amu^½ Å in mass-weighted distance, and give 0.03 eV to phonons, so the emission peaks at 4.47 eV. They relax too little within the cell for the phonons' energy to be told from noise, but by a classical estimate the band is 0.10 eV wide at half its height at 300 K. As it came, that energy is 129 meV, for a Huang–Rhys factor of 0.2, which is only for information. The two states' parabolas cross 156.8 eV up, which is the classical barrier to capture without light. Any error in DD-RSH-CAM's gap passes into these energies.", "At a charge of +2 at least one starting structure didn't settle, or moved atoms too far out for this cell, and is left out. Where Cr has a partly filled d or f shell, its levels are less sure, since its starting structures and spins come from semilocal functionals, and a hybrid too can misplace such a shell."]}, "run_times": ["HSE06 single point, with a search for lower states, in our DFT code (128 atoms): 159 s on 8 vCPUs (AMD EPYC).", "HSE06 relaxation, with a search for lower states, in our DFT code, 8 runs (128 atoms): 114 to 1,461 s each on 8 vCPUs (AMD EPYC, Intel Xeon).", "HSE06 band edges of the host in our DFT code (2 atoms): 4 s on 16 vCPUs (AMD EPYC).", "DD-RSH-CAM single point, with a search for lower states, in our DFT code (128 atoms): 202 s on 8 vCPUs (AMD EPYC).", "DD-RSH-CAM relaxation, with a search for lower states, in our DFT code, 8 runs (128 atoms): 118 to 4,401 s each on 8 vCPUs (AMD EPYC, Intel Xeon).", "DD-RSH-CAM band edges of the host in our DFT code (2 atoms): 6 s on 16 vCPUs (AMD EPYC).", "HSE06 single point, with a search for lower states, in our DFT code (128 atoms): 11 s on one H200.", "DD-RSH-CAM single point, with a search for lower states, in our DFT code (128 atoms): 20 s on one H200."]}